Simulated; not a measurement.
{"formula": "Ca3LaP3", "space_group": "P2_13", "property": "large polarons", "method": {"name": "r²SCAN, by Fröhlich's model and Feynman's solution of it, from the band masses, the Born charges and the vibrations at Γ", "program": "dft", "known_error": "In our tests on six simple semiconductors and halides, the electrons' coupling lay within 20% of the value that follows from measurements in five (listed by Devreese, arXiv:cond-mat/0004497) and was half of it in CuCl (whose measured phonon we took from memory), and holes, edges of d or f bands and compounds of Pb, Bi or Po weren't tested."}, "notes": ["Masses are in electron masses, at the polar phonons' energy from each band edge, and α is the Fröhlich coupling. The model leaves out short-range forces, which can trap a carrier whatever its α.", "The remaining notes are on the crystal's structure and ground state.", "The gap in r²SCAN is typically 20 to 30% too narrow, by our tests."], "structure": {"cell": {"a": 8.844}, "sites": [["Ca", "4a", 0.0648, 0.0648, 0.0648], ["Ca", "4a", 0.5688, 0.5688, 0.5688], ["Ca", "4a", 0.8123, 0.8123, 0.8123], ["La", "4a", 0.3151, 0.3151, 0.3151], ["P", "12b", 0.0002, 0.2501, 0.3761]], "relaxed_in": "r²SCAN", "starting_structure": "a calculated one from the Alexandria database"}, "values": {"electron_frohlich_coupling": 1.56, "electron_polaron_binding_meV": 56, "electron_polaron_mass_m_e": 2.3, "hole_frohlich_coupling": 0.859, "hole_polaron_binding_meV": 30, "hole_polaron_mass_m_e": 0.56, "mean_longitudinal_polar_phonon_meV": 35}, "ground_state": {"method": "r²SCAN", "program": "dft", "energy_above_hull_meV_per_atom": 0, "magnetic_order": "none"}, "notes_on_the_results": {"notes": ["ε∞ is 9.25 and ε₀ is 24.1, and 1/ε∞ − 1/ε₀, as a mean over directions, is 0.0666. The longitudinal polar modes that screen most lie between 22 and 41 meV.", "Electrons, at Γ: the conductivity mass is 1.7, and α uses ⟨√m⟩² = 1.4, over 2 bands. Summed over the polar modes, α is 1.56, and with a mean phonon of 35 meV the length √(ħ/2mω) is 8.9 Å. The polaron is bound by 55.5 meV, and its mass is 2.3. The bands' mixing, which is left out, would make the polaron heavier. By direction and band, the masses run from about 0.39 to 15 or more, so one mass stands for them only roughly. The band is no ellipsoid, and by a rough estimate its warping could change the polaron's mass by a tenth to a fifth.", "Holes, at Γ: the conductivity mass is 0.48, and α uses ⟨√m⟩² = 0.42, over 3 bands. Summed over the polar modes, α is 0.86, and with a mean phonon of 35 meV the length √(ħ/2mω) is 16.1 Å. The polaron is bound by 30.3 meV, and its mass is 0.56. By direction and band, the masses run from about 0.18 to 0.82 or more, so one mass stands for them only roughly.", "Each band within 0.12 eV of an edge is calculated out to 0.4 Å⁻¹ from it, and interpolated smoothly between the calculated directions. The conductivity mass is from the carriers' mean squared speed in those bands, by Boltzmann's weights. Their kT is set to two fifths of the phonons' energy, so that a parabolic band's current would be carried at that energy.", "For the coupling and the range of masses, a band is taken as a parabola in each direction, which understates α and the polaron's mass where it flattens further out. Where it doesn't reach the phonons' energy, the parabola is fitted where it comes nearest to that, and is rough. In the coupling, a split-off band counts by its Boltzmann factor at 300 K, or is left out if it's over 0.04 eV away and flat in some direction. A polaron's mass is the conductivity mass times the factor that Feynman's whole solution gives for the ellipsoid that best fits its band."]}, "run_times": {"this_property": ["r²SCAN DFPT Γ-point phonons, permittivity and Born charges with their ground state (28 atoms, 3×3×3 k-mesh, further k-points of its own for the field's response): 2.5 min on 16 vCPUs (Intel Xeon).", "r²SCAN single point with band energies (28 atoms, 3×3×3 k-mesh, bands at 56 k-points): 61 s on 16 vCPUs (Intel Xeon).", "Together these used 57 vCPU-minutes."]}}